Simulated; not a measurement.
{"formula": "Ca2AgAl", "space_group": "P4/mmm", "property": "plasma frequency and Fermi velocity", "method": {"name": "r²SCAN", "program": "The DFT code and BoltzTraP2 26.3.1", "known_error": "In our tests on 28 metals, its plasma frequencies missed the measured ones by 13% in the median and were mostly too high, most of all in the magnets Fe and FeSn, at 1.7 and 2.6 times the measured."}, "notes": ["BoltzTraP2 interpolated the bands from 195 irreducible k-points. The sums over the Fermi surface are at 300 K, without spin–orbit coupling. The plasma frequency is Drude's, unscreened. All electrons are taken to have one mean free path λ, which isn't calculated. Correlations that make electrons heavier are left out."], "values": {"plasma_frequency_eV": 5.23, "rms_fermi_velocity_1e5_m_per_s": 6.65, "resistivity_times_mean_free_path_1e-16_ohm_m2": 13.0, "lowest_plasma_frequency_eV": 4.72, "highest_plasma_frequency_eV": 5.47, "resistivity_times_mean_free_path_along_best_axis_1e-16_ohm_m2": 12.1, "resistivity_times_mean_free_path_along_worst_axis_1e-16_ohm_m2": 15.2}, "structure": {"cell": {"a": 3.581, "c": 7.916}, "sites": [["Ca", "2g", 0, 0, 0.2436], ["Ag", "1c", 0.5, 0.5, 0], ["Al", "1d", 0.5, 0.5, 0.5]], "relaxed_in": "r²SCAN", "starting_structure": "a calculated one from the Alexandria database"}, "ground_state": {"method": "r²SCAN", "program": "dft", "energy_above_hull_meV_per_atom": 70, "magnetic_order": "none"}, "notes_on_the_results": {"notes": ["The plasma frequency is 5.47 eV in the ab plane and 4.72 along c, with a root mean square of 5.23. On their own k-mesh, these sums have 0.60 states per eV and atom at the Fermi level.", "The resistivity times λ is 12.1 × 10⁻¹⁶ Ω m² in the ab plane and 15.2 along c, with a harmonic mean of 13.0."]}, "run_times": {"this_property": ["r²SCAN single point with band energies, 3 runs (4 atoms, 432 k-points): from 11 s (bands at 75 k-points) to 20 s (bands at 320 k-points) on 4 vCPUs (Intel Xeon), summing to 47 s.", "BoltzTraP2, band interpolation and Boltzmann transport, 2 runs (4 atoms, 4 bands): 10 s (75 irreducible k-points) and 11 s (195 irreducible k-points) on 4 vCPUs (AMD EPYC).", "Together these used 4.5 vCPU-minutes."]}}